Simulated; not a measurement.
{"formula": "Ba2In3Sn2", "space_group": "C2/m", "property": "optical response and colour of a metal", "method": {"name": "r²SCAN", "program": "dft", "known_error": "In our tests on 21 metals, its reflectance near 633 nm missed the measured one by 4 percentage points in the median, but by 19 to 28 in copper, TiN and AuAl₂, and in an earlier test by 38 in VN."}, "notes": ["The spectrum is that of independent particles, without local fields or spin–orbit coupling. The free electrons' damping isn't calculated, but taken as 0.1 eV. The transitions between bands are smeared by 0.1 eV, and their lifetimes, which would smooth peaks and dips, are left out.", "A reflectance is a flat surface's at normal incidence, and the colour is that of its mirror reflection in daylight. They and ε are means over polarisations. The film is free-standing and has that mean ε, and the sunlight is AM1.5G. The sphere is far smaller than the wavelength, and a value for a range is a mean over photon energy. The dip is the lowest clear local minimum from 390 to 750 nm, and its place is only rough.", "The lowest plasmon is taken as the first energy at which ε₁ rises through zero with an ε₂ under 2, or under 5 if that zero is sharp. The strongest peak of energy loss can lie far higher. Over 8 eV ε₁ often grazes zero, so the plasmon can be many eV wide, and another zero could have counted. Its energy hasn't been tested against measurement."], "values": {"unscreened_plasma_energy_of_free_electrons_eV": 3.24, "least_unscreened_plasma_energy_over_polarisations_eV": 1.85, "polarisation_of_plasmon_and_onset": "in the direction in which the crystal conducts best", "lowest_plasmon_eV": 10.55, "interband_onset_eV": null, "reflectance_percent": {"450 nm": 59, "550 nm": 56, "633 nm": 55, "650 nm": 56}, "permittivity_at_633_nm": {"ε1": 0.81, "ε2": 21}, "dip_in_reflectance": {"wavelength_nm": 620, "reflectance_percent": 55}, "interband_ε2": {"0.5 eV": 49, "0.75 eV": 45, "1 eV": 31, "1.25 eV": 27, "1.5 eV": 25, "2 eV": 21, "3 eV": 15, "5 eV": 4.5}, "colour_CIELAB": {"L*": 80, "a*": 0, "b*": -3, "C*": 3}, "sunlight_absorbed_by_an_opaque_piece_percent": 41, "daylight_through_a_10_nm_film_percent": 21, "width_of_hyperbolic_range_eV": 0.0, "absorption_of_a_small_sphere_in_water_um2_per_um3": {"400 to 700 nm": 13, "700 to 1350 nm": 4.5}, "mean_interband_ε2_from_800_to_2500_nm": 35}, "structure": {"cell": {"a": 12.278, "b": 4.906, "c": 7.964, "beta": 109.33}, "sites": [["Ba", "4i", 0.3574, 0, 0.2197], ["In", "2a", 0, 0, 0], ["In", "4i", 0.0984, 0, 0.4265], ["Sn", "4i", 0.3378, 0, 0.7324]], "relaxed_in": "r²SCAN", "starting_structure": "a calculated one from the Alexandria database"}, "ground_state": {"method": "r²SCAN", "program": "dft", "energy_above_hull_meV_per_atom": 65, "magnetic_order": "none"}, "notes_on_the_results": {"notes": ["The free electrons' plasma energy is 3.24 eV (4.0 at 53° from c, 3.5 along b and 1.9 at 34° from a). The plasmon is given for light polarised in the direction in which the crystal conducts best. With the transitions between bands, the lowest plasmon lies at 10.55 eV, where that polarisation's ε₁ rises through zero and ε₂, with the free electrons' part, is 0.41.", "For light polarised in the direction in which the crystal conducts best, the ε₂ of the transitions between bands is already over 1 at 0.3 eV, the lowest energy that is looked at, so no onset is given. A clear window, in which it stays under 1 just above the plasmon, is looked for only where the plasmon lies under 5 eV.", "At 633 nm, by axis, ε is −7.7 + 20i at 53° from c, 0.97 + 21i along b and 9.2 + 22i at 34° from a. Depending on the polarisation, the reflectance runs from 50 to 62%, a contrast of 12 points.", "The absorption of a small sphere of it in water has no strong, clear peak between 0.5 and 5 eV, but rises to 118 μm² per μm³ by 5 eV. The sphere's plasmon needs ε₁ near −3.5 and a small ε₂.", "From 0.3 eV, the lowest energy that is looked at, to 2.81 eV, ε₁ is negative for one polarisation and positive for another. But to count as hyperbolic it has to be larger in size than ε₂ in both, and no such range is 0.05 eV wide. Within that stretch it comes nearest at 0.38 eV, where ε is −33 + 56i along b and 15 + 25i at 33° from c."]}, "run_times": {"this_property": ["r²SCAN single point with independent-particle optics (7 atoms, 288 k-points, 115 bands, k·p interpolation between the k-points): 97 s on 4 vCPUs (AMD EPYC)."]}}